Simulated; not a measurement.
{"formula": "IrPt2Cu", "space_group": "R-3m", "property": "plasma frequency and Fermi velocity", "method": {"name": "r²SCAN", "program": "The DFT code and BoltzTraP2 26.3.1", "known_error": "In our tests on 28 metals, its plasma frequencies missed the measured ones by 13% in the median and were mostly too high, most of all in the magnets Fe and FeSn, at 1.7 and 2.6 times the measured."}, "notes": ["BoltzTraP2 interpolated the bands from 2475 irreducible k-points. The sums over the Fermi surface are at 300 K, without spin–orbit coupling. The plasma frequency is Drude's, unscreened. All electrons are taken to have one mean free path λ, which isn't calculated. Correlations that make electrons heavier are left out."], "structure": {"cell": {"a": 2.734, "c": 26.293}, "sites": [["Ir", "3a", 0, 0, 0], ["Pt", "6c", 0, 0, 0.2472], ["Cu", "3b", 0, 0, 0.5]], "relaxed_in": "r²SCAN", "starting_structure": "a calculated one from the Alexandria database"}, "values": {"plasma_frequency_eV": 6.08, "rms_fermi_velocity_1e5_m_per_s": 4.68, "resistivity_times_mean_free_path_1e-16_ohm_m2": 7.11, "lowest_plasma_frequency_eV": 4.18, "highest_plasma_frequency_eV": 6.83, "resistivity_times_mean_free_path_along_best_axis_1e-16_ohm_m2": 5.68, "resistivity_times_mean_free_path_along_worst_axis_1e-16_ohm_m2": 14.4}, "ground_state": {"method": "r²SCAN", "program": "dft", "energy_above_hull_meV_per_atom": 106, "magnetic_order": "none"}, "notes_on_the_results": {"notes": ["The plasma frequency is 6.83 eV in the ab plane and 4.18 along c, with a root mean square of 6.08. On their own k-mesh, these sums have 0.92 states per eV and atom at the Fermi level.", "The resistivity times λ is 5.68 × 10⁻¹⁶ Ω m² in the ab plane and 14.4 along c, with a harmonic mean of 7.11."]}, "run_times": {"this_property": ["r²SCAN single point with band energies, 5 runs (4 atoms, 784 k-points): from 18 s (bands at 160 k-points) to 24 s (bands at 338 k-points) on 4 vCPUs (Intel Xeon), summing to 1.7 min.", "r²SCAN single point with band energies, 3 runs (4 atoms, 784 k-points): from 5 s (bands at 1,237 k-points) to 11 s (bands at 1,064 k-points) on 16 vCPUs, summing to 23 s.", "BoltzTraP2, band interpolation and Boltzmann transport, 4 runs (4 atoms, 9 bands): from 20 s (160 irreducible k-points) to 91 s (2,475 irreducible k-points) on 4 vCPUs (AMD EPYC), summing to 2.9 min.", "Together these used 25 vCPU-minutes."]}}